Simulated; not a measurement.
{"formula": "TlCuAsO4", "space_group": "C2/c", "property": "Bader charges", "method": {"name": "r²SCAN+U (U = 3 eV on Cu), with Bader's analysis of the density", "program": "our DFT code", "known_error": "In our tests on over 100 crystals, our DFT code's and VASP's mean charges of an element differed by 0.01 e in the median, and by about 0.3 e at most, in perchlorates, where our DFT code's match a calculation with all the electrons."}, "notes": ["A Bader charge is not an oxidation state: in a salt it's usually smaller, and in an alloy it also counts how the atoms share the space.", "Our own script averages the atoms' charges, and gives any maximum of the density on a bond between two like atoms of a non-metal or metalloid to those atoms.", "The values leave out spin–orbit coupling.", "The remaining notes are on the crystal's structure and ground state.", "In our tests on ten oxides and oxychlorides of divalent Cu, the gap in r²SCAN with a U missed measured ones by 0.4 eV on average, and was from 1.0 too narrow to 0.4 too wide.", "r²SCAN+U can choose the wrong magnetic order, or give one to a crystal that really has none.", "Where Cu is beyond divalent, the gap and the moments can be false: r²SCAN with a U gave both to LaCuO₃, whose films are paramagnetic metals (Wang et al., arXiv:2504.07369, 2025)."], "structure": {"cell": {"a": 6.904, "b": 7.129, "c": 18.314, "beta": 92.97}, "sites": [["Tl", "8f", -0.0005, 0.2027, 0.0622], ["Cu", "8f", 0.249, 0.0776, 0.7496], ["As", "8f", 0.0239, 0.3274, 0.8545], ["O", "8f", 0.1064, 0.128, 0.6592], ["O", "8f", 0.1065, 0.4723, 0.1602], ["O", "8f", 0.1315, 0.3331, 0.9376], ["O", "8f", 0.1965, 0.3274, 0.7885]], "relaxed_in": "r²SCAN+U (U = 3 eV on Cu)", "starting_structure": "a calculated one from the Materials Project"}, "values": {"mean_charges_e": {"Tl": 0.8, "Cu": 1.23, "As": 2.79, "O": -1.2}, "mean_basin_volumes_Å3": {"Tl": 31.9, "Cu": 12.2, "As": 7.7, "O": 15.2}}, "ground_state": {"method": "r²SCAN+U", "program": "our DFT code", "energy_above_hull_meV_per_atom": 0, "magnetic_order": "antiferromagnetic"}, "run_times": {"this_property": ["Our DFT code, r²SCAN+U single point with Bader charges (28 atoms, 100 k-points, spin-polarised): 2.0 min on 16 vCPUs (AMD EPYC)."]}}